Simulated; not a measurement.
{"formula": "CuAs2O4", "space_group": "P4_2/mbc", "property": "the optical frequencies, with the atoms that move in each", "method": {"name": "lattice dynamics at Γ, starting from the crystal as relaxed in revPBE+D3", "program": "our DFT code", "run_in": "revPBE+D3", "as_run": ["Our DFT code calculated the vibrations at Γ by perturbation theory in revPBE+D3, for the relaxed crystal, in its magnetic order."], "in_general": "The harmonic frequencies at the zone centre of the primitive cell are calculated in the ground state's own method and magnetic order, for a metal or an insulator. They leave out the longitudinal shift, anharmonicity and the rest of the zone, so they can't show that a crystal is stable. Against 15 or more crystals' measurements, r²SCAN's and HSE06's highest frequency was typically 2 or 3% off, more if soft. Our DFT code gives the force constants, or VASP the forces on displaced atoms, from which our own scripts take them. The scripts impose the crystal's symmetry and the acoustic sum rule, and find the modes."}, "notes": ["Our DFT code calculated the vibrations at Γ by perturbation theory in revPBE+D3, for the relaxed crystal, in its magnetic order."], "caution": "Some of these results are doubtful; see the notes after them.", "values": {"lowest_optical_vibration_at_Γ_in_cm⁻¹": -26, "highest_vibration_at_Γ_without_the_longitudinal_shift_in_cm⁻¹": 742}, "structure": {"cell": {"a": 8.63, "c": 5.607}, "sites": [["Cu", "4d", 0, 0.5, 0.25], ["As", "8h", 0.1594, 0.2002, 0], ["O", "8g", 0.2006, 0.7006, 0.25], ["O", "8h", 0.1279, 0.4055, 0]], "relaxed_in": "revPBE+D3", "starting_structure": "a measured one from the Crystallography Open Database"}, "notes_on_the_results": {"notes": ["Optical vibrations at Γ in cm⁻¹, each with the element that has the largest share of its kinetic energy: 26i (74% O), 22 (71% As), 35 (×2, 54% As), 63 (×2, 53% As), 64 (71% As), 65 (66% As), 67 (65% O), 90 (×2, 44% As), 100 (×2, 66% O), 106 (×2, 85% Cu), 108 (70% As), 126 (75% As), 129 (×2, 53% O), 130 (74% As), 133 (72% As), 151 (45% O), 156 (49% O), 165 (×2, 61% As), 176 (×2, 67% Cu), 182 (56% As), 196 (65% As), 203 (56% O), 218 (55% O), 233 (×2, 52% O), 235 (73% As), 248 (81% As), 250 (×2, 45% O), 256 (×2, 59% As), 281 (58% O), 302 (50% O), 358 (59% O), 358 (×2, 83% O), 371 (×2, 98% O), 383 (65% O), 393 (×2, 46% O), 405 (49% O), 407 (73% O), 421 (56% O), 428 (×2, 76% O), 444 (82% O), 449 (86% O), 450 (84% O), 452 (×2, 86% O), 472 (81% O), 478 (77% O), 478 (79% O), 482 (×2, 78% O), 507 (83% O), 521 (99% O), 533 (×2, 94% O), 542 (100% O), 556 (×2, 89% O), 580 (90% O), 603 (92% O), 662 (×2, 89% O), 712 (×2, 90% O), 712 (91% O), 713 (91% O), 727 (89% O), 742 (90% O). In a polar crystal these are the transverse frequencies.", "The lowest frequency is too near zero to tell whether the crystal would distort, since for such a vibration a real one under 29 cm⁻¹ can't be told from an imaginary one.", "By site, the lowest vibration's kinetic energy is 65% O1 and 18% Cu.", "With an imaginary vibration, no element's frequency in step with its copies is given, nor the root mean square of all."], "on_the_method": {"caveats": ["The lowest frequency is too near zero to tell whether the crystal would distort, since for such a vibration a real one under 29 cm⁻¹ can't be told from an imaginary one."]}}, "run_times": {"this_calculation": ["Our DFT code, revPBE+D3 DFPT Γ-point phonons with their ground state, 2 runs (28 atoms, spin-polarised): 18 min (54 k-points) and 1.7 h (192 k-points) on 16 vCPUs (AMD EPYC)."]}}